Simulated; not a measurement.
{"formula": "C11H13ClN2O2", "space_group": "P2_1", "property": "point defect", "of": {"defect": "F on O's site", "site": ["O", "2a", 0.4092, 0.2148, 0.9313]}, "method": {"name": "r²SCAN+rVV10 supercell at one k-point, searched from several starting structures in PBEsol, relaxed in VASP, given its energies by single points in our DFT code, corrected for its size, and set against HSE06's band edges", "program": "VASP 6.6.1 for the supercells' structures, with our DFT code for their energies, our DFT code for the band edges and the permittivity, and pydefect 0.10.1 for the correction", "known_error": "Twenty donors' levels were 0.15 eV from measured ones on average, but the seven deeper than 0.1 eV were 0.4 off and the worst 1.4; formation energies were 0.5 eV off for Schottky and Frenkel pairs, nearly all in halides, and a like calculation of neutral oxygen vacancies was 0.8 eV off. All those tests but the oxygen vacancies' had VASP's energies for the supercells, and not our DFT code's. The cells weren't relaxed again in our DFT code, which would usually change the energies only slightly. A capture's relaxation and emission peak are more sensitive to that."}, "notes": ["Charges from +1 to −1 were calculated, in a supercell of 116 atoms whose images lie 9.1 Å apart. There, at one mean-value k-point, away from Γ, VASP relaxed eleven defect structures with PBEsol, and then, with r²SCAN+rVV10, the best at each charge that the defect held. A relaxation stops, often at its first step in the second functional, once it is predicted to gain under 4 meV more in the first or 8 meV in the second, and that gain is counted. One that runs out of steps may have up to 50 meV left. The size correction (after Kumagai and Oba) uses a static permittivity of 3.5 to 4.1 by axis. Of two sites it is on the one that is lowest at a charge of +1, by 0.17 eV in PBEsol. Its other charges were started only there, and on another site its levels may differ.", "The remaining notes are on the crystal's structure and ground state.", "In a crystal of molecules, the gap in r²SCAN+rVV10 was typically 35 to 45% narrower than by G₀W₀ in our tests."], "caution": "Some of these results are doubtful; see the notes after them.", "structure": {"cell": {"a": 7.394, "b": 5.247, "c": 14.329, "beta": 99.12}, "sites": [["C", "2a", 0.0016, 0, 0.3384], ["C", "2a", 0.0213, 0.7832, 0.3986], ["C", "2a", 0.1562, 0.1463, 0.3293], ["C", "2a", 0.188, 0.5172, 0.7023], ["C", "2a", 0.1899, 0.7095, 0.4492], ["C", "2a", 0.2738, 0.3148, 0.6666], ["C", "2a", 0.2721, 0.7167, 0.7703], ["C", "2a", 0.3089, 0.6305, 0.8737], ["C", "2a", 0.3237, 0.0728, 0.3791], ["C", "2a", 0.3408, 0.8577, 0.4383], ["C", "2a", 0.4406, 0.4081, 0.89], ["H", "2a", 0.0415, 0.7051, 0.8927], ["H", "2a", 0.079, 0.3917, 0.8775], ["H", "2a", 0.1545, 0.532, 0.9799], ["H", "2a", 0.1463, 0.312, 0.2837], ["H", "2a", 0.1787, 0.0233, 0.5677], ["H", "2a", 0.1825, 0.8834, 0.7663], ["H", "2a", 0.2031, 0.5415, 0.4938], ["H", "2a", 0.323, 0.8082, 0.1365], ["H", "2a", 0.3692, 0.7897, 0.917], ["H", "2a", 0.4035, 0.7816, 0.7535], ["H", "2a", 0.4163, 0.2605, 0.6793], ["H", "2a", 0.4451, 0.1823, 0.372], ["H", "2a", 0.4746, 0.8054, 0.4758], ["O", "2a", 0.4092, 0.2148, 0.9313], ["O", "2a", 0.4101, 0.9544, 0.1467], ["N", "2a", 0.1361, 0.5588, 0.9072], ["N", "2a", 0.1487, 0.1752, 0.6062], ["Cl", "2a", 0.111, 0.5607, 0.1247]], "relaxed_in": "r²SCAN+rVV10", "starting_structure": "a measured one from the Crystallography Open Database"}, "values": {"host_band_gap_eV": 4.17, "stable_charges": [1, 0, -1], "transition_levels": [{"charges": "+1/0", "above_valence_band_eV": 1.26, "below_conduction_band_eV": 2.91}, {"charges": "0/-1", "above_valence_band_eV": 3.38, "below_conduction_band_eV": 0.8}], "formation_energy_with_fermi_level_at_valence_band_top_eV": {"+1": 1.48, "0": 2.74, "-1": 6.12}, "formation_energy_with_fermi_level_in_mid_gap_eV": 2.74, "growth_for_these_energies": {"chemical_potentials_from_elements_at_0_K_eV": {"F": -3.9, "O": -2.56}, "in_equilibrium_with": ["the phases into which the crystal would decompose, in its place", "elemental C", "solid CH₄ from the Materials Project", "solid H₂O from the Materials Project", "solid NH₃·H₂O", "solid NH₄F from the Materials Project"]}, "unpaired_electrons": {"+1": 0, "0": 1, "-1": 0}, "capture_of_a_carrier": {"charge_before": 1, "captures": "electron", "zero_phonon_line_eV": 2.91, "relaxation_energy_eV": null, "mean_phonon_energy_meV": null, "huang_rhys_factor": null, "classical_barrier_to_nonradiative_capture_eV": null, "emission_peak_if_radiative_eV": null, "emission_width_at_300_K_eV": null}}, "ground_state": {"method": "r²SCAN+rVV10", "program": "our DFT code", "energy_above_hull_meV_per_atom": 155, "magnetic_order": "none"}, "notes_on_the_results": {"notes": ["Aligned by the mean electrostatic potential, HSE06's valence-band top lies 0.34 eV below r²SCAN+rVV10's, and its conduction-band bottom 0.36 eV above r²SCAN+rVV10's, whose gap is 3.47 eV with the supercell's settings. Unless it is said below, a deep level stays put while those edges move, so its depth changes by that edge's shift.", "The formation energies and levels are from single points in our DFT code with r²SCAN+rVV10, at the same k-point, on the structures that VASP relaxed: the perfect cell's and the defect's at charges of +1, 0 and −1. The elements' energies are our DFT code's too, as the chemical potentials are. The structures, the spins, the orbitals that decide which states count and the relaxation that follows a capture are VASP's. So are r²SCAN's own gap and band edges above, and the energy by which the perfect crystal traps a carrier, which therefore compares only roughly with the energies here.", "At a charge of +1, it has 1 C at 1.34 Å, where O had 1 C at 1.21 Å, and lies 0.3 Å off the site. At a charge of 0, with one unpaired electron and 64% of the atoms' spin on one C, it has 1 C at 1.40 Å, where O had 1 C at 1.21 Å, and lies 0.4 Å off the site. At a charge of −1, it has 1 C at 1.60 Å, where O had 1 C at 1.21 Å, and lies 0.9 Å off the site, and one O atom has moved 0.9 Å towards the defect's site.", "By these energies the crystal can't form from Cl₂, H₂, N₂ and O₂ at 1000 K and 1 bar (−1.20 eV for Cl, −0.71 eV for H, −1.03 eV for N and −1.10 eV for O), so, of the growths that its competing phases allow, the one that needs the least of those gases is taken, whether or not it is the best. These energies put the crystal 155 meV per atom above its competing phases of other formulas, so it is taken as level with them, which narrows the chemical potentials' range or fixes them.", "At a charge of +1 the defect can capture an electron from the conduction-band bottom, which frees 2.91 eV. The energy that the atoms then give to phonons is uncertain, since before they move the captured carrier may lie partly in a band, so it isn't given, and nor is what follows from it. Any error in HSE06's gap passes into these energies. The electron is taken from its band's edge, though by this method it first traps itself in this crystal, by perhaps 0.17 eV, which would lower the zero-phonon line by as much.", "No growth is in equilibrium with so unstable a crystal. Its own atoms' chemical potentials are on average 0.16 eV higher than those that are used, and one element's may be many times that, which would shift the formation energies, but not the levels.", "Only the nearest neighbours are listed, so longer bonds may be left out. HSE06 often makes so wide a gap too narrow, by a few tenths of an eV or, in the widest, by over 2 eV, so levels may lie further from one edge or both than is given, and one just inside the true gap may be missed. The edges' error also passes into the formation energies of charged states, and of those with a shallow or localised carrier."]}, "run_times": {"this_property": ["Our DFT code, r²SCAN single point, 2 runs (58 atoms): 9 s (18 k-points) and 27 s (80 k-points) on 16 vCPUs (Intel Xeon).", "Our DFT code, r²SCAN single point with band energies, 4 runs (58 atoms): from 13 s (18 k-points, bands at 12 k-points) to 22 s (18 k-points, bands at 55 k-points) on 16 vCPUs, summing to 71 s.", "Our DFT code, HSE06 single point with band energies (58 atoms, 12 k-points, bands at 3 k-points): 3.3 min on 16 vCPUs (Intel Xeon).", "Our DFT code, r²SCAN DFPT Γ-point phonons, permittivity and Born charges with their ground state (58 atoms, 18 k-points, further k-points of its own for the field's response): 6.6 min on 16 vCPUs (Intel Xeon).", "pydefect, finite-size charge corrections, 11 runs: 2 to 3 s each on 4 vCPUs (AMD EPYC), summing to 23 s.", "Our DFT code, r²SCAN+rVV10 single point, 4 runs (116 atoms, 1 k-point): from 19 s to 1.8 min (charged cell) on 4 vCPUs (Intel Xeon), summing to 3.9 min.", "Our DFT code, r²SCAN+rVV10 single point with band energies (58 atoms, 32 k-points, bands at 4 k-points): 51 s on 4 vCPUs (Intel Xeon).", "Its runs, timed or not, include those on the perfect crystal, and any on an element, but not those behind its hull of competing phases."]}}